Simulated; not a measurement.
{"formula": "Y3MnAlS7", "space_group": "P6_3", "property": "magnetic ground state among collinear orders", "method": {"name": "r²SCAN", "program": "dft", "known_error": "On insulators without a U in our tests, it told rightly whether a magnet has a net moment or is an antiferromagnet in 124 of 135, missed measured ordered moments by 0.4 μB on average, and gave an order to 9 of 22 that really have none."}, "notes": ["The moments are spins alone, and a site's is that within a sphere whose radius is about 0.4 of its atom's shortest bond."], "caution": "Some of these results are doubtful; see the notes after them.", "values": {"magnetic_order": "antiferromagnetic", "kind_of_order_is_decided_in_this_method": true, "net_moment_μB_per_formula_unit": 0.0, "site_moments_μB": {"Mn": [4.18, -4.18]}, "list_of_orders": [{"order": "the ground state's order (spins opposed in all of the Mn–Mn pairs at 3.09 Å and none at 9.68 Å)", "energy_meV_per_magnetic_atom": -92}, {"order": "spins opposed in all of the Mn–Mn pairs at 3.09 Å and 2/3 at 9.68 Å", "energy_meV_per_magnetic_atom": -92}, {"order": "spins opposed in half of the Mn–Mn pairs at 3.09 Å and none at 9.68 Å", "energy_meV_per_magnetic_atom": -49}, {"order": "spins opposed in half of the Mn–Mn pairs at 3.09 Å and 2/3 at 9.68 Å", "energy_meV_per_magnetic_atom": -49}, {"order": "parallel spins", "energy_meV_per_magnetic_atom": 0}]}, "structure": {"cell": {"a": 9.683, "c": 6.147}, "sites": [["Y", "6c", 0.1514, 0.3799, 0], ["Mn", "2a", 0, 0, 0.3217], ["Al", "2b", "1/3", "2/3", 0.424], ["S", "2b", "1/3", "2/3", 0.7874], ["S", "6c", 0.0933, 0.5733, 0.2681], ["S", "6c", 0.1042, 0.2425, 0.5874]], "relaxed_in": "r²SCAN", "starting_structure": "a calculated one from the Materials Project"}, "ground_state": {"method": "r²SCAN", "program": "dft", "energy_above_hull_meV_per_atom": 12}, "notes_on_the_results": {"notes": ["By their coarse meshes of k-points, the list's energies can be several meV off.", "Spins are opposed in all of the Mn–Mn pairs at 3.07 Å. The spins form alternating (001) layers, 3.1 Å apart.", "This is the lowest state found from six collinear starts. The list's distances and energies, per Mn, are from rougher runs with fewer k-points, on the structure relaxed from parallel spins. With the two compared states relaxed and with the full k-points, this state lies 95 meV per Mn below parallel spins. The list leaves out further states, from −0.5 up.", "Without a U, the gap in r²SCAN of a compound with moments on an open d shell can be several times too narrow."]}}